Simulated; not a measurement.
{"material": "amorphous Lu₀.₈Si₀.₂O₁.₆ on GaN", "family": "amorphous insulators on GaN and silicon carbide", "design": {"channel": "GaN", "host": "Lu", "guest": "Si", "share": 0.2, "nitrogen": 0}, "what": "one cell of amorphous Lu₀.₈Si₀.₂O₁.₆", "formula": "Lu32O64Si8", "method": "Quenched from the melt with the learned potential PET-MAD, which also gave the vibrations, and relaxed with its cell in r²SCAN (our DFT code). The gap with vibrations is from one snapshot, so its difference from the gap at rest is noisy. A gap is at Γ. It passes over one filled level for every 20 anions, and up to as many empty ones that are spread over fewer than ten atoms. The optical permittivity is from r²SCAN in VASP.", "check_against_measurements": {"summary": "Barriers for holes were compared with 18 photoemission values from three groups, mostly of simple oxides on GaN. A change of insulator within one group's values was 0.63 eV off, against 1.03 eV for predicting no change, but among the metal oxides alone it was hardly better than predicting no change. Barriers for electrons failed the same check (1.6 eV off, no better than no change), and oxynitrides, the interface's own dipole and the other properties are unchecked.", "properties": {"barrier for holes": {"bar": "missed, with an error in a change of 0.63 eV, where 0.5 was allowed and predicting no change gives 1.03", "least_change_taken_as_resolved": "0.65 eV"}}, "failed": {"barrier for electrons": "an error in a change of 1.63 eV, against a bar of 0.50 and 1.60 for predicting no change"}}, "known_limit": "Against 12 measured cases on GaN and SiC, ten of this method's conduction edges were within about 0.8 eV, as often high as low. MgO's was about 3 eV too low, and that of an oxide of Al and Ti 1.5 eV too high. So a change in the barrier for electrons between insulators was no better than predicting none.", "caveats": ["By our own rule, a cell is partly crystallised if its cations' strongest Bragg peak is over half a perfect crystal's. Glassy ones have 0.15 to 0.4 of it, and some lie between.", "The hybrid's gaps of these glasses can miss those of real films by about 2 eV either way. Silica's is 9.9 eV against a measured 8.9 (Afanas'ev and Stesmans, 2000), and MgO's barriers on GaN are 2.3 eV for holes and 0.1 for electrons, against a measured 1.2 and 2.8 (Supardan and colleagues, 2019)."], "quench_ps": 14.4, "partly_crystallised": false, "density_g_cm3": 8.054, "optical_permittivity_zz": 3.372, "gap_ev": {"r2scan": 4.289, "hse06": 5.414, "dielectric_dependent_pbe0": 6.592, "dielectric_dependent_pbe0_with_vibrations": 6.55}, "cations": {"Lu": {"anions_around": 6.531, "median_bond_angstrom": 2.252}, "Si": {"anions_around": 4.0, "median_bond_angstrom": 1.632}}, "largest_force_left_ev_angstrom": 0.036, "structure_from_learned_potential": {"lattice_angstrom": [[11.211, 0.0, 0.0], [0.0, 11.211, 0.0], [0.0, 0.0, 11.211]], "sites_fractional": [["Lu", 0.7761, 0.2176, 0.5507], ["O", 0.2768, 0.5742, 0.1632], ["O", 0.1571, 0.2464, 0.8803], ["Lu", 0.7173, 0.5035, 0.7372], ["Si", 0.3064, 0.0781, 0.6383], ["O", 0.6384, 0.1572, 0.7639], ["O", 0.3309, 0.4625, 0.6017], ["Si", 0.5658, 0.2822, 0.7808], ["O", 0.5911, 0.3596, 0.6571], ["O", 0.6144, 0.9286, 0.0497], ["O", 0.0944, 0.3788, 0.6643], ["Si", 0.7201, 0.3717, 0.3475], ["O", 0.4283, 0.2802, 0.8182], ["O", 0.0197, 0.9058, 0.6241], ["Lu", 0.9048, 0.9726, 0.9775], ["Lu", 0.975, 0.7499, 0.4534], ["Si", 0.347, 0.4542, 0.2264], ["O", 0.3622, 0.4923, 0.3667], ["Lu", 0.2226, 0.3222, 0.4942], ["Lu", 0.2387, 0.1557, 0.2576], ["O", 0.2391, 0.7811, 0.0853], ["Lu", 0.4766, 0.8466, 0.9231], ["Lu", 0.1308, 0.325, 0.0534], ["O", 0.1271, 0.4827, 0.9333], ["O", 0.07, 0.1787, 0.1568], ["O", 0.5589, 0.1597, 0.061], ["O", 0.1019, 0.4647, 0.4265], ["Lu", 0.7516, 0.3245, 0.0348], ["O", 0.6897, 0.774, 0.2918], ["O", 0.5878, 0.6123, 0.8318], ["O", 0.9932, 0.4143, 0.1603], ["O", 0.6548, 0.4984, 0.3613], ["Lu", 0.3066, 0.8639, 0.4119], ["Lu", 0.0719, 0.8549, 0.1809], ["O", 0.3626, 0.2293, 0.4002], ["Si", 0.3418, 0.7053, 0.1489], ["O", 0.6272, 0.2825, 0.4197], ["O", 0.8608, 0.5921, 0.8299], ["Lu", 0.5144, 0.1135, 0.4002], ["Lu", 0.8158, 0.6823, 0.1716], ["O", 0.3896, 0.7555, 0.2729], ["Lu", 0.9589, 0.468, 0.5614], ["Lu", 0.9429, 0.521, 0.9812], ["Lu", 0.9898, 0.2616, 0.7757], ["Si", 0.4217, 0.1077, 0.0776], ["O", 0.8806, 0.1212, 0.3993], ["Lu", 0.7814, 0.956, 0.3785], ["O", 0.1069, 0.2081, 0.3976], ["O", 0.4452, 0.0773, 0.5982], ["Lu", 0.5998, 0.9988, 0.6711], ["Lu", 0.203, 0.069, 0.9289], ["Lu", 0.5409, 0.8683, 0.2332], ["Lu", 0.2659, 0.3772, 0.7784], ["O", 0.3543, 0.535, 0.8605], ["O", 0.4186, 0.0565, 0.2141], ["O", 0.7643, 0.522, 0.0657], ["O", 0.5391, 0.8421, 0.7483], ["O", 0.7834, 0.1109, 0.045], ["O", 0.1856, 0.9764, 0.3092], ["O", 0.9131, 0.33, 0.9391], ["O", 0.804, 0.8191, 0.5158], ["O", 0.4594, 0.4317, 0.1428], ["O", 0.9017, 0.626, 0.3349], ["O", 0.8489, 0.9139, 0.7855], ["O", 0.8177, 0.5953, 0.5956], ["O", 0.39, 0.0044, 0.9809], ["O", 0.25, 0.2085, 0.6432], ["Lu", 0.0532, 0.0371, 0.4532], ["O", 0.3125, 0.7477, 0.5758], ["O", 0.2336, 0.3647, 0.2187], ["Si", 0.9476, 0.9954, 0.7156], ["Si", 0.661, 0.0581, 0.0997], ["O", 0.8468, 0.353, 0.6758], ["O", 0.0829, 0.9657, 0.032], ["O", 0.2781, 0.007, 0.7627], ["O", 0.0223, 0.0572, 0.8238], ["O", 0.151, 0.7177, 0.3609], ["O", 0.6752, 0.0556, 0.5103], ["O", 0.5602, 0.6003, 0.5686], ["O", 0.0782, 0.7518, 0.8239], ["O", 0.0588, 0.6491, 0.5959], ["O", 0.9662, 0.9026, 0.3467], ["Lu", 0.5023, 0.4346, 0.4961], ["Lu", 0.4491, 0.6645, 0.7129], ["O", 0.3244, 0.7687, 0.8318], ["O", 0.8768, 0.8542, 0.115], ["O", 0.6582, 0.0382, 0.2453], ["O", 0.2313, 0.99, 0.5458], ["Lu", 0.2015, 0.6581, 0.9316], ["O", 0.486, 0.9244, 0.4043], ["Lu", 0.9167, 0.7276, 0.7214], ["Lu", 0.7017, 0.6634, 0.4583], ["Lu", 0.2254, 0.5961, 0.5008], ["Lu", 0.1999, 0.8398, 0.7027], ["O", 0.3037, 0.1905, 0.0668], ["O", 0.8447, 0.3658, 0.4285], ["O", 0.6332, 0.3687, 0.8854], ["O", 0.4597, 0.6994, 0.0609], ["Lu", 0.5077, 0.5126, 0.9698], ["O", 0.0115, 0.6605, 0.1078], ["O", 0.7611, 0.3099, 0.2247], ["Lu", 0.9548, 0.2602, 0.2815], ["Lu", 0.0774, 0.5525, 0.2538], ["O", 0.914, 0.1132, 0.6399]]}, "structure_after_r2scan": {"lattice_angstrom": [[11.178, 0.089, 0.228], [0.089, 11.288, -0.214], [0.228, -0.214, 11.198]], "sites_fractional": [["Lu", 0.7752, 0.2194, 0.5478], ["O", 0.2793, 0.5678, 0.169], ["O", 0.1556, 0.2448, 0.879], ["Lu", 0.7132, 0.5078, 0.7358], ["Si", 0.305, 0.0849, 0.6387], ["O", 0.621, 0.1583, 0.769], ["O", 0.327, 0.4683, 0.5986], ["Si", 0.5642, 0.2908, 0.783], ["O", 0.5918, 0.3568, 0.6558], ["O", 0.6196, 0.9217, 0.0467], ["O", 0.0899, 0.3772, 0.6647], ["Si", 0.7243, 0.3699, 0.3474], ["O", 0.4294, 0.3208, 0.8352], ["O", 0.017, 0.9003, 0.621], ["Lu", 0.9113, 0.9586, 0.9774], ["Lu", 0.9719, 0.7542, 0.4642], ["Si", 0.3564, 0.4514, 0.226], ["O", 0.3733, 0.4923, 0.3652], ["Lu", 0.2217, 0.3231, 0.4934], ["Lu", 0.2464, 0.1528, 0.2561], ["O", 0.2379, 0.7737, 0.096], ["Lu", 0.485, 0.8338, 0.9207], ["Lu", 0.1503, 0.3279, 0.0564], ["O", 0.1335, 0.4805, 0.9324], ["O", 0.0855, 0.1779, 0.1472], ["O", 0.5662, 0.1529, 0.0583], ["O", 0.1055, 0.4679, 0.4257], ["Lu", 0.7422, 0.3288, 0.0365], ["O", 0.6865, 0.7739, 0.2946], ["O", 0.5751, 0.6157, 0.8334], ["O", 0.0047, 0.4115, 0.162], ["O", 0.6576, 0.4967, 0.3608], ["Lu", 0.3007, 0.8662, 0.413], ["Lu", 0.0728, 0.8553, 0.185], ["O", 0.3646, 0.2268, 0.3988], ["Si", 0.3423, 0.6979, 0.152], ["O", 0.6296, 0.2827, 0.4187], ["O", 0.8591, 0.5872, 0.8343], ["Lu", 0.5165, 0.112, 0.4003], ["Lu", 0.8184, 0.6815, 0.1752], ["O", 0.3902, 0.7514, 0.2745], ["Lu", 0.9596, 0.4675, 0.5629], ["Lu", 0.9445, 0.5113, 0.9797], ["Lu", 0.9872, 0.2569, 0.7759], ["Si", 0.429, 0.1, 0.0695], ["O", 0.8805, 0.1222, 0.3951], ["Lu", 0.781, 0.9532, 0.3732], ["O", 0.1053, 0.2107, 0.3962], ["O", 0.4449, 0.0769, 0.5965], ["Lu", 0.5968, 0.9977, 0.6694], ["Lu", 0.2027, 0.0711, 0.9363], ["Lu", 0.5396, 0.8636, 0.229], ["Lu", 0.2534, 0.3871, 0.777], ["O", 0.3388, 0.5519, 0.8468], ["O", 0.4198, 0.0492, 0.2045], ["O", 0.7734, 0.5183, 0.0764], ["O", 0.5364, 0.8393, 0.7401], ["O", 0.7907, 0.1005, 0.0441], ["O", 0.1847, 0.9773, 0.3091], ["O", 0.9041, 0.3278, 0.9372], ["O", 0.7926, 0.8251, 0.5137], ["O", 0.4675, 0.4301, 0.1329], ["O", 0.8997, 0.6309, 0.3384], ["O", 0.8426, 0.9132, 0.7861], ["O", 0.8181, 0.6015, 0.598], ["O", 0.3976, 0.9986, 0.9704], ["O", 0.259, 0.2196, 0.6451], ["Lu", 0.0498, 0.0419, 0.4539], ["O", 0.3076, 0.7543, 0.5773], ["O", 0.2484, 0.3579, 0.2225], ["Si", 0.9421, 0.9924, 0.7152], ["Si", 0.6662, 0.0512, 0.098], ["O", 0.8458, 0.3525, 0.6751], ["O", 0.0872, 0.9573, 0.032], ["O", 0.2771, 0.0179, 0.7629], ["O", 0.0202, 0.051, 0.8219], ["O", 0.1503, 0.7195, 0.3651], ["O", 0.6741, 0.0585, 0.5091], ["O", 0.5641, 0.5947, 0.5735], ["O", 0.069, 0.762, 0.8311], ["O", 0.0562, 0.6471, 0.6004], ["O", 0.9677, 0.901, 0.3544], ["Lu", 0.5034, 0.4337, 0.4962], ["Lu", 0.4388, 0.6655, 0.7097], ["O", 0.3168, 0.7808, 0.8375], ["O", 0.8783, 0.8552, 0.1253], ["O", 0.6576, 0.0355, 0.2439], ["O", 0.2254, 0.0011, 0.5483], ["Lu", 0.1907, 0.6676, 0.9347], ["O", 0.4781, 0.9278, 0.3988], ["Lu", 0.9154, 0.7239, 0.732], ["Lu", 0.703, 0.6639, 0.4595], ["Lu", 0.2257, 0.6002, 0.4993], ["Lu", 0.1973, 0.8507, 0.7106], ["O", 0.3141, 0.1884, 0.0615], ["O", 0.8468, 0.3665, 0.4267], ["O", 0.6392, 0.3757, 0.8814], ["O", 0.4576, 0.6918, 0.0575], ["Lu", 0.4848, 0.5011, 0.9516], ["O", 0.0157, 0.6572, 0.1053], ["O", 0.7678, 0.3054, 0.2225], ["Lu", 0.9593, 0.2558, 0.2732], ["Lu", 0.075, 0.5559, 0.2566], ["O", 0.9104, 0.1089, 0.6406]]}, "run_times": ["r²SCAN and HSE06 on the channel's crystal in our DFT code (4 atoms): 11 s on 16 vCPUs (Intel Xeon).", "melt, quench and vibrations of the glass with PET-MAD, 6 runs (104 atoms): 1,004 to 2,505 s each on 4 vCPUs (AMD EPYC, Intel Xeon).", "r²SCAN relaxation of the glass in our DFT code, 6 runs (104 atoms): 158 to 762 s each on 16 vCPUs (AMD EPYC, Intel Xeon).", "levels of the glass in our DFT code, once with HSE06 and twice with dielectric-dependent PBE0, 6 runs (104 atoms): 435 to 1,070 s each on 16 vCPUs (AMD EPYC, Intel Xeon).", "melt and quench of the insulator on the channel with PET-MAD, 10 runs (281 atoms): 891 to 1,695 s each on 16 vCPUs (AMD EPYC, Intel Xeon).", "r²SCAN relaxation of the stack in our DFT code, 10 runs (371 atoms): 471 to 1,704 s each on 16 vCPUs (Intel Xeon)."]}